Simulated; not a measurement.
{"formula": "Pt2AuAl4", "space_group": "C2/m", "property": "Bader charges", "method": {"name": "r²SCAN, with Bader's analysis of the density", "program": "our DFT code", "known_error": "In our tests on over 100 crystals, our DFT code's and VASP's mean charges of an element differed by 0.01 e in the median, and by about 0.3 e at most, in perchlorates, where our DFT code's match a calculation with all the electrons."}, "notes": ["Sites are numbered by element in the order of the structure's list, and are given only where an element's atoms differ by 0.05 e or more.", "A Bader charge is not an oxidation state: in a salt it's usually smaller, and in an alloy it also counts how the atoms share the space.", "Our own script averages the atoms' charges, and gives any maximum of the density on a bond between two like atoms of a non-metal or metalloid to those atoms.", "Electrons between the atoms, as in an electride, count as an atom's unless the density has a maximum there.", "The values leave out spin–orbit coupling."], "values": {"mean_charges_e": {"Pt": -3.12, "Au": -1.6, "Al": 1.96}, "charges_of_unlike_sites_e": {"Al1": 2.06, "Al2": 1.85}, "mean_basin_volumes_Å3": {"Pt": 32.3, "Au": 28.0, "Al": 6.9}}, "structure": {"cell": {"a": 7.323, "b": 3.614, "c": 9.38, "beta": 104.13}, "sites": [["Pt", "4i", 0.0951, 0, 0.3026], ["Au", "2a", 0, 0, 0], ["Al", "4i", 0.1809, 0, 0.585], ["Al", "4i", 0.36, 0, 0.1613]], "relaxed_in": "r²SCAN", "starting_structure": "a calculated one from the Alexandria database"}, "ground_state": {"method": "r²SCAN", "program": "our DFT code", "energy_above_hull_meV_per_atom": 115, "magnetic_order": "none"}, "run_times": {"this_property": ["Our DFT code, r²SCAN single point with Bader charges (7 atoms, 784 k-points): 10 s on 16 vCPUs (AMD EPYC)."]}}